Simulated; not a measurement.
{"formula": "C6H12N2S4", "space_group": "C2/m", "property": "refractive index and optical absorption", "method": {"name": "r²SCAN+rVV10 by independent particles, moved to HSE06's gap, without excitons, local fields, phonons or spin–orbit coupling", "program": "dft", "known_error": "In our tests on three crystals of molecules or rare-gas atoms the refractive index was 6 to 9% too high, partly because their relaxed cells are denser than the measured ones."}, "notes": ["Local fields, which are strong in a molecule or a molecular ion, would lower the index most along its bonds, and can halve the birefringence.", "The onsets rest on HSE06's gap, which is too narrow in such crystals, and leave out excitons, which lower a real edge and so take back much of that error, or reverse it. In our two tests, that gap lay 0.3 and 0.4 eV above the measured edge of absorption.", "Coordinates of k are in the reciprocal axes of the conventional cell.", "The remaining notes are on the crystal's structure and ground state.", "In a crystal of molecules, the gap in r²SCAN+rVV10 was typically 35 to 45% narrower than by G₀W₀ in our tests."], "structure": {"cell": {"a": 10.431, "b": 6.857, "c": 8.105, "beta": 116.65}, "sites": [["C", "4i", 0.1355, 0, 0.4192], ["C", "4i", 0.2587, 0, 0.922], ["C", "4i", 0.3456, 0, 0.3021], ["H", "4i", 0.0195, 0, 0.3687], ["H", "4i", 0.3008, 0, 0.8209], ["H", "8j", 0.1808, 0.131, 0.5005], ["H", "8j", 0.1939, 0.1304, 0.9036], ["N", "4i", 0.4276, 0, 0.4781], ["S", "4i", 0.1597, 0, 0.2131], ["S", "4i", 0.4171, 0, 0.142]], "relaxed_in": "r²SCAN+rVV10", "starting_structure": "a measured one from the Crystallography Open Database"}, "values": {"refractive_index_at_long_wavelengths": 1.89, "electronic_permittivity": 3.57, "refractive_index_at_589_nm": 1.96, "refractive_index_at_589_nm_by_polarisation": {"along b": 1.64, "at 26° from a": 1.98, "at 53° from c": 2.23}, "birefringence_at_long_wavelengths": 0.473, "birefringence_at_589_nm": 0.587, "abbe_number": 14, "onset_of_direct_absorption_at_1_per_μm_eV": 3.55, "onset_above_band_gap_eV": 0.29, "onset_of_direct_absorption_at_10_per_μm_eV": 3.7, "direct_absorption_at_589_nm_per_μm": 0, "efficiency_of_an_ideal_solar_cell_0.5_μm_thick_by_direct_absorption_percent": 1.0}, "ground_state": {"method": "r²SCAN+rVV10", "program": "dft", "energy_above_hull_meV_per_atom": 213, "magnetic_order": "none"}, "notes_on_the_results": {"notes": ["Every transition is moved up by 0.75 eV, which makes the least direct gap 3.55 eV, as in HSE06. The band gap in HSE06 is 3.26 eV, and without phonons nothing is absorbed between the two.", "The transition across r²SCAN+rVV10's least direct gap, at the zone-boundary point k = (1, 0, 0), is allowed: its Kane energy 2|p|²/m is 2.27 eV, as a mean over polarisations.", "Some polarisation reaches 1 per μm at 3.55 eV, and at 4.69 eV all of them do, a spread of 1.14 eV. The first polarisation lies at 57° from a and the last along b, 90° apart.", "Up to 11 eV, the mean ε₂, smoothed by 0.1 eV, has 5 peaks, of which the lowest in energy and the most prominent are 6.4 at 4.1 eV, 1.9 at 5.0 eV, 1.5 at 5.7 eV and 4.5 at 9.1 eV.", "The remaining notes are on the crystal's structure and ground state.", "Its volume ends 8% smaller than in the measured structure from which it began. The calculation leaves out thermal and zero-point expansion."]}, "run_times": {"this_property": ["HSE06 single point with band energies (24 atoms, 45 k-points, bands at 5 k-points): 15 s on 16 vCPUs (AMD EPYC).", "r²SCAN+rVV10 single point with independent-particle optics (24 atoms, 75 k-points, 97 bands, k·p interpolation between the k-points): 16 s on 16 vCPUs (AMD EPYC).", "r²SCAN+rVV10 single point with independent-particle optics (24 atoms, 75 k-points, 1 k-point for the optics, 35 empty bands): 13 s on 16 vCPUs (AMD EPYC).", "Together these used 12 vCPU-minutes."]}}